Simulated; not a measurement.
{"formula": "Ba3Bi2S7", "space_group": "C2/m", "property": "electric field gradients and quadrupole couplings", "method": {"name": "r²SCAN+rVV10", "program": "dft", "known_error": "In our tests on 74 crystals, 83 quadrupole couplings of various elements lay typically 10% from the measured ones, and within 25% four times in five, though small ones can be far off."}, "notes": ["The gradients are for atoms at rest. Vzz is the tensor's principal value of largest size. A coupling is the size of eQVzz/h, for the isotope's tabulated quadrupole moment Q (Stone, IAEA, INDC(NDS)-0833, 2021, and for Bi arXiv:2503.19488). A site's number counts its element's sites in the structure's order. The gradients are calculated with harder PAW data than usual, which can change the gradients at elements other than Bi by about a tenth.", "Spin–orbit coupling is left out, which can move the gradients at and beside Bi. In our tests it moved some heavy elements' by next to nothing, and Bi's in Bi₂Se₃ by over half."], "caution": "Some of these results are doubtful; see the notes after them.", "values": {"sites": {"Ba1": {"Vzz_1e21_V_per_m2": 3.93, "asymmetry": 0.72, "isotope": "137Ba", "quadrupole_coupling_size_MHz": 22.4, "highest_NQR_line_MHz": 12.1}, "Ba2": {"Vzz_1e21_V_per_m2": 5.2, "asymmetry": 0.35, "isotope": "137Ba", "quadrupole_coupling_size_MHz": 29.7, "highest_NQR_line_MHz": 15.2}, "Bi1": {"Vzz_1e21_V_per_m2": 55.0, "asymmetry": 0.87, "Vzz_axis": "at 90° to its shortest bond (to S)", "isotope": "209Bi", "quadrupole_coupling_size_MHz": 561, "highest_NQR_line_MHz": 87.5}, "Bi2": {"Vzz_1e21_V_per_m2": -46.2, "asymmetry": 0.22, "Vzz_axis": "at 17° to its shortest bond (to S)", "isotope": "209Bi", "quadrupole_coupling_size_MHz": 471, "highest_NQR_line_MHz": 78.2}, "S1": {"Vzz_1e21_V_per_m2": 27.9, "asymmetry": 0.01, "isotope": "33S", "quadrupole_coupling_size_MHz": 46.8, "highest_NQR_line_MHz": 23.4}, "S2": {"Vzz_1e21_V_per_m2": 22.5, "asymmetry": 0.57, "isotope": "33S", "quadrupole_coupling_size_MHz": 37.8, "highest_NQR_line_MHz": 19.9}, "S3": {"Vzz_1e21_V_per_m2": 13.5, "asymmetry": 0.48, "isotope": "33S", "quadrupole_coupling_size_MHz": 22.7, "highest_NQR_line_MHz": 11.8}, "S4": {"Vzz_1e21_V_per_m2": -5.65, "asymmetry": 0.28, "isotope": "33S", "quadrupole_coupling_size_MHz": 9.49, "highest_NQR_line_MHz": 4.81}, "S5": {"Vzz_1e21_V_per_m2": 14.9, "asymmetry": 0.02, "isotope": "33S", "quadrupole_coupling_size_MHz": 25.0, "highest_NQR_line_MHz": 12.5}}}, "structure": {"cell": {"a": 13.105, "b": 12.35, "c": 9.249, "beta": 112.06}, "sites": [["Ba", "4i", 0.0623, 0, 0.2373], ["Ba", "8j", 0.1788, 0.2441, 0.7026], ["Bi", "4g", 0, 0.2833, 0], ["Bi", "4i", 0.4362, 0, 0.6674], ["S", "4i", 0.1245, 0, 0.6086], ["S", "4i", 0.279, 0, 0.7893], ["S", "4i", 0.3324, 0, 0.379], ["S", "8j", 0.0771, 0.2709, 0.3312], ["S", "8j", 0.1409, 0.1445, 0.0032]], "relaxed_in": "r²SCAN+rVV10", "starting_structure": "a guess, made by putting other elements into another crystal's structure, and relaxing or resizing it with learned potentials"}, "ground_state": {"method": "r²SCAN+rVV10", "program": "dft", "energy_above_hull_meV_per_atom": 0, "magnetic_order": "none"}, "notes_on_the_results": {"notes": ["By Löwdin's projections, Bi1's p orbital along the axis of Vzz holds 0.72 electrons, and the two across it 0.84 each on average; Bi2's p orbital along the axis of Vzz holds 0.84 electrons, and the two across it 0.73 each on average. These counts move charge from anions to cations, so they compare only between sites with like neighbours, and to about 0.03 electron. In our tests an imbalance of under 0.2 electron followed the gradient poorly.", "Where the asymmetry is near 1, Vzz's sign and axis say little.", "The remaining notes are on the crystal's structure and ground state.", "The crystal's relaxation began in space group C2/c with 48 atoms in the primitive cell, and ended within 0.03 Å of the higher symmetry of space group C2/m.", "Spin–orbit coupling narrows the gap in r²SCAN+rVV10 little, if at all. In our tests on such compounds of Pb, Bi or Po, that gap was typically 20 to 30% narrower than HSE06's, which may itself be too wide."]}, "run_times": {"this_property": ["r²SCAN+rVV10 single point with electric field gradients (24 atoms, 60 k-points, 800 eV cutoff): 32 s on 16 vCPUs (AMD EPYC).", "r²SCAN+rVV10 single point (24 atoms, 60 k-points): 24 s on 16 vCPUs (AMD EPYC).", "Together these used 15 vCPU-minutes."]}}